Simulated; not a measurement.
{"material": "amorphous SiO₂/largely crystalline HfO₂ with an oxide layer of 75% Sr and 25% Ba", "family": "dipole layers between amorphous silica and largely crystalline hafnia", "design": {"dopant": "Ba", "codopant": "Sr", "share": 75}, "added_cations_1e14_per_cm2": {"Ba": 1.81, "Sr": 5.44}, "method": "Learned potentials made this structure. NEP89 quenched the two films, and PET-MAD relaxed them, and then, with every mass set to 25 u, melted the middle of the stack at 5000 K, held it at 3200 K for 4.5 ps, cooled it to 1400 K in 9 ps and then to 100 K, and relaxed it. r²SCAN at 500 eV (PAW, Γ point, dipole correction) then relaxed it for up to 12 steps, towards 0.12 eV/Å. Atoms tagged 0 stayed where the potentials put them, and those tagged 2 moved as one body. The undoped stacks' and crystalline oxides' values were calculated beforehand in the DFT code, with the same PAW files. A threshold shift is the vacuum step of a blank, which is the same stack with a layer of HfO₂, less this stack's.", "check_against_measurements": "This method missed its check: for six elements, differences between mean shifts were 0.32 V off, where 0.25 was allowed and predicting no change gives 0.44. That supports a large change's direction, and not its size. The other quantities are unchecked. No measured shift was compared for Ba. Measured with Sr alone, in other stacks: the most negative of five caps of unknown dose (Kirsch et al., Applied Physics Letters, 2008), whose shifts were 0.25 to 0.6 V in size (Sivasubramani et al., VLSI Symposium 2007).", "limits": "There is no silicon channel, gate metal or fixed charge, and the layer was put at the interface by hand. The potentials have no explicit long-range electrostatics. PET-MAD's energies favour large dipoles more than r²SCAN's do, so it probably exaggerates differences between layers. The slab's free faces can set its gap. The melt's height is fixed by an assumed volume for each oxide, which the added thickness mostly repeats.", "note": "This is one small glass. Its step scatters from glass to glass by 0.6 to 1.2 V, depending on the layer, so only the mean of many is a prediction. A state's shares are as the DFT code divides it among the atoms, and another division would give other shares.", "zero_of_the_shifts": "The blank only adds HfO₂ to HfO₂, which should shift nothing, yet its vacuum step lies 0.26 ± 0.05 V from that of the stack with no layer, for an unknown cause. So the zero of these shifts is unsure by about that much, and those from the blank were mostly more negative than the measured ones.", "threshold_shift_of_all_cells_V": {"mean": -1.08, "standard_error": 0.088, "cells": 127, "mean_from_the_stack_with_no_layer": -0.823}, "r2SCAN": {"vacuum_step_hafnia_less_silica_eV": -0.988, "slab_gap_eV": 4.376, "highest_filled_state_shares": {"Si": 0.02, "O": 0.95, "Hf": 0.01, "Ba": 0.0, "Sr": 0.02}, "lowest_empty_state_shares": {"Si": 0.08, "O": 0.63, "Hf": 0.09, "Ba": 0.12, "Sr": 0.08}, "threshold_shift_V": -1.414, "largest_force_left_eV_per_angstrom": 0.45, "dopants": {"Ba": {"effective_coordination_number": 5.35, "oxygen_bond_angstrom": 2.732, "share_of_its_oxygens_on_Si": 0.75, "share_of_its_oxygens_on_Hf": 0.33}, "Sr": {"effective_coordination_number": 5.48, "oxygen_bond_angstrom": 2.524, "share_of_its_oxygens_on_Si": 0.48, "share_of_its_oxygens_on_Hf": 0.64}}, "Si_O_Si_bridges": 43, "oxygens_on_one_Si": 10, "O_O_bonds": 0}, "structure_from_the_learned_potentials": {"cell_angstrom": [10.5, 10.5, 29.0], "elements": "Si O O O O O Si Si Si O O Si O O O O Si O Si O O Si Si O O O Si O O Si O O Si Si O Si O Si O O Si Si Si O O O O O Si O O O O O O O O O Si O O O Si O Si O Si O O O Si O Hf Hf Hf O O O O O O O O O O O O Hf Hf Hf O O Hf Hf Hf O Hf Hf O Hf Hf O O O O O Hf O O O Hf Hf O Hf O O O Hf O Hf O O O O O O O O Hf O O O O O O Hf Hf Hf O Hf O O O O O O Ba O Sr O Sr Sr O O O Sr Ba Sr O Sr", "tags": "1110001011101001010110000001010001111000110010010101001010110110100101012222112221122111111211222121212111221111211122122111122222122121222111221111111111111111", "positions_angstrom": [[9.067, 5.722, 11.312], [8.972, 5.444, 9.756], [5.821, 3.486, 11.208], [1.648, 9.165, 5.531], [3.771, 7.743, 5.153], [7.476, 1.032, 5.794], [1.751, 2.266, 12.878], [8.667, 5.42, 8.208], [6.207, 4.638, 12.298], [1.702, 0.841, 12.028], [5.405, 0.827, 10.344], [5.131, 8.196, 5.94], [10.164, 9.682, 12.485], [7.151, 5.95, 8.088], [3.136, 3.356, 7.097], [5.116, 5.85, 12.339], [9.757, 3.975, 6.185], [7.67, 5.247, 11.966], [4.71, 3.02, 7.069], [6.628, 2.989, 16.01], [1.62, 4.287, 9.328], [0.182, 9.459, 6.147], [2.316, 7.725, 5.85], [6.136, 0.165, 7.817], [9.752, 8.157, 5.81], [8.655, 4.036, 7.374], [6.038, 0.501, 6.257], [1.589, 8.884, 10.91], [9.465, 2.635, 5.38], [1.359, 4.638, 10.888], [4.958, 1.707, 6.131], [1.26, 6.576, 5.43], [10.224, 6.617, 5.995], [2.568, 7.622, 11.048], [3.403, 7.75, 12.419], [5.862, 2.389, 9.999], [8.083, 8.707, 13.708], [5.891, 5.716, 7.099], [1.317, 1.88, 8.398], [0.708, 3.971, 6.902], [6.728, 0.332, 9.325], [7.002, 4.385, 15.33], [0.189, 0.71, 8.557], [9.818, 6.382, 7.567], [3.178, 5.823, 14.364], [0.458, 9.828, 7.723], [9.933, 0.17, 5.432], [7.433, 9.575, 9.918], [9.016, 1.282, 6.148], [2.916, 2.251, 13.975], [6.062, 6.858, 5.925], [0.005, 0.343, 10.106], [9.345, 1.273, 7.768], [4.539, 5.926, 7.99], [3.658, 7.653, 9.836], [2.402, 7.455, 7.46], [9.267, 7.25, 11.792], [9.585, 5.311, 5.257], [0.749, 10.201, 11.398], [1.878, 6.165, 11.072], [4.741, 8.423, 7.511], [5.029, 7.73, 14.307], [9.524, 8.281, 13.106], [5.104, 2.772, 8.613], [4.166, 6.684, 13.448], [5.697, 9.625, 5.434], [1.774, 3.389, 7.967], [10.376, 4.792, 11.648], [5.662, 4.224, 6.499], [6.297, 4.11, 13.82], [3.788, 7.325, 8.267], [7.357, 1.886, 9.536], [4.471, 4.364, 23.407], [7.971, 9.616, 23.425], [6.221, 1.699, 22.31], [7.971, 0.584, 22.032], [2.821, 7.019, 20.236], [6.261, 7.334, 20.08], [6.222, 8.322, 23.794], [4.472, 3.111, 21.822], [7.975, 8.365, 21.839], [9.815, 2.36, 16.687], [2.756, 10.272, 16.714], [6.219, 5.511, 23.839], [6.218, 0.265, 23.846], [4.452, 2.041, 18.04], [7.983, 4.698, 18.286], [2.03, 5.126, 17.906], [4.37, 8.275, 19.678], [6.151, 5.902, 18.207], [7.824, 7.361, 17.86], [4.471, 0.583, 22.025], [9.506, 4.232, 17.046], [1.008, 2.809, 19.762], [4.47, 9.618, 23.422], [0.97, 0.585, 22.025], [0.971, 4.365, 23.412], [7.711, 3.243, 19.746], [4.473, 8.363, 21.838], [6.213, 0.819, 18.044], [7.969, 4.363, 23.41], [2.148, 3.582, 16.752], [2.721, 0.268, 23.843], [6.145, 2.007, 20.148], [6.38, 0.058, 16.299], [6.062, 4.554, 19.815], [2.722, 6.954, 22.319], [9.717, 3.072, 23.785], [9.604, 2.094, 20.16], [4.866, 10.097, 18.991], [4.371, 3.412, 19.602], [1.066, 8.043, 19.674], [9.724, 8.324, 23.795], [8.18, 8.284, 19.576], [2.509, 4.257, 19.71], [1.635, 7.243, 17.884], [7.972, 5.839, 22.027], [9.72, 1.702, 22.314], [4.269, 4.902, 18.015], [9.722, 6.955, 22.32], [2.723, 5.512, 23.84], [4.866, 7.527, 17.861], [9.58, 10.272, 16.366], [9.763, 7.111, 20.22], [2.84, 1.843, 20.197], [2.722, 3.072, 23.777], [0.966, 3.112, 21.828], [9.722, 0.267, 23.847], [2.721, 1.701, 22.308], [7.97, 3.112, 21.825], [6.272, 5.623, 16.107], [9.721, 5.512, 23.84], [0.972, 5.836, 22.026], [1.016, 1.235, 18.434], [0.971, 8.362, 21.838], [9.499, 0.643, 18.106], [0.971, 9.618, 23.421], [6.222, 6.954, 22.318], [6.22, 3.07, 23.779], [3.009, 0.508, 18.491], [7.874, 1.991, 18.203], [0.231, 4.336, 18.742], [4.472, 5.837, 22.021], [2.721, 8.324, 23.792], [10.103, 9.247, 18.886], [7.713, 10.11, 18.925], [8.233, 1.297, 14.742], [2.528, 9.447, 19.634], [4.206, 3.491, 15.63], [8.593, 4.647, 15.199], [1.302, 1.456, 15.729], [6.788, 8.273, 15.781], [2.064, 3.535, 11.82], [0.349, 2.522, 13.646], [0.374, 5.537, 16.452], [10.1, 7.887, 16.56], [6.26, 8.588, 11.755], [0.755, 5.11, 14.131], [0.002, 7.546, 14.144], [3.276, 8.071, 16.098]]}, "structure_after_r2SCAN": {"cell_angstrom": [10.5, 10.5, 29.0], "elements": "Si O O O O O Si Si Si O O Si O O O O Si O Si O O Si Si O O O Si O O Si O O Si Si O Si O Si O O Si Si Si O O O O O Si O O O O O O O O O Si O O O Si O Si O Si O O O Si O Hf Hf Hf O O O O O O O O O O O O Hf Hf Hf O O Hf Hf Hf O Hf Hf O Hf Hf O O O O O Hf O O O Hf Hf O Hf O O O Hf O Hf O O O O O O O O Hf O O O O O O Hf Hf Hf O Hf O O O O O O Ba O Sr O Sr Sr O O O Sr Ba Sr O Sr", "tags": "1110001011101001010110000001010001111000110010010101001010110110100101012222112221122111111211222121212111221111211122122111122222122121222111221111111111111111", "positions_angstrom": [[9.182, 5.558, 11.294], [9.018, 5.31, 9.741], [5.838, 3.404, 11.189], [1.648, 9.165, 5.531], [3.771, 7.743, 5.153], [7.476, 1.032, 5.794], [2.113, 2.017, 12.751], [8.667, 5.42, 8.208], [6.328, 4.447, 12.33], [1.899, 0.632, 11.872], [5.337, 0.779, 10.296], [5.131, 8.196, 5.94], [10.305, 9.52, 12.489], [7.151, 5.95, 8.088], [3.136, 3.356, 7.097], [5.237, 5.64, 12.459], [9.757, 3.975, 6.185], [7.772, 5.105, 11.953], [4.71, 3.02, 7.069], [7.622, 2.816, 15.942], [1.685, 4.293, 9.308], [0.182, 9.459, 6.147], [2.316, 7.725, 5.85], [6.136, 0.165, 7.817], [9.752, 8.157, 5.81], [8.655, 4.036, 7.374], [6.038, 0.501, 6.257], [1.63, 8.681, 10.89], [9.465, 2.635, 5.38], [1.507, 4.52, 10.895], [4.958, 1.707, 6.131], [1.26, 6.576, 5.43], [10.224, 6.617, 5.995], [2.691, 7.5, 11.097], [3.622, 7.651, 12.396], [5.846, 2.316, 9.98], [8.258, 8.484, 13.674], [5.891, 5.716, 7.099], [1.317, 1.88, 8.398], [0.708, 3.971, 6.902], [6.679, 0.253, 9.349], [7.486, 4.224, 15.159], [0.189, 0.71, 8.557], [9.818, 6.382, 7.567], [3.228, 5.84, 14.364], [0.458, 9.828, 7.723], [9.933, 0.17, 5.432], [7.402, 9.506, 9.934], [9.016, 1.282, 6.148], [3.39, 1.88, 13.693], [6.062, 6.858, 5.925], [0.052, 0.244, 10.098], [9.345, 1.273, 7.768], [4.539, 5.926, 7.99], [3.718, 7.579, 9.841], [2.402, 7.455, 7.46], [9.378, 7.102, 11.722], [9.585, 5.311, 5.257], [0.849, 10.042, 11.337], [2.05, 6.018, 11.178], [4.741, 8.423, 7.511], [5.256, 7.533, 14.341], [9.704, 8.058, 13.077], [5.104, 2.772, 8.613], [4.301, 6.584, 13.483], [5.697, 9.625, 5.434], [1.774, 3.389, 7.967], [10.497, 4.628, 11.603], [5.662, 4.224, 6.499], [6.597, 3.778, 13.792], [3.788, 7.325, 8.267], [7.348, 1.794, 9.571], [4.93, 3.764, 23.364], [8.43, 9.016, 23.382], [6.68, 1.1, 22.268], [8.43, -0.016, 21.99], [3.277, 6.438, 20.203], [6.717, 6.742, 20.044], [6.682, 7.722, 23.752], [4.931, 2.511, 21.78], [8.434, 7.766, 21.797], [10.236, 1.583, 16.408], [3.396, 9.938, 16.559], [6.678, 4.911, 23.797], [6.677, -0.335, 23.804], [4.963, 1.496, 18.084], [8.435, 4.182, 18.258], [2.289, 4.325, 17.635], [4.817, 7.698, 19.648], [6.588, 5.339, 18.182], [8.206, 6.853, 17.827], [4.93, -0.016, 21.982], [9.627, 3.409, 16.791], [1.41, 2.124, 19.699], [4.93, 9.018, 23.379], [1.43, -0.015, 21.983], [1.43, 3.765, 23.37], [8.213, 2.719, 19.718], [4.932, 7.763, 21.796], [6.708, 0.294, 18.181], [8.428, 3.764, 23.368], [2.836, 2.912, 16.464], [3.18, -0.332, 23.8], [6.668, 1.435, 20.102], [6.718, -0.118, 16.285], [6.534, 3.974, 19.82], [3.182, 6.354, 22.277], [10.176, 2.472, 23.743], [10.043, 1.45, 20.162], [5.325, 9.539, 19.012], [4.796, 2.908, 19.559], [1.5, 7.343, 19.572], [10.183, 7.724, 23.753], [8.643, 7.699, 19.543], [2.843, 3.615, 19.492], [1.927, 6.455, 17.8], [8.431, 5.239, 21.984], [10.179, 1.102, 22.272], [4.809, 4.276, 17.98], [10.182, 6.355, 22.278], [3.182, 4.912, 23.797], [5.287, 6.983, 17.844], [9.787, 9.479, 16.299], [10.194, 6.473, 20.166], [3.276, 1.232, 20.143], [3.181, 2.472, 23.735], [1.425, 2.512, 21.786], [10.181, -0.333, 23.804], [3.18, 1.101, 22.266], [8.43, 2.512, 21.782], [6.689, 5.309, 16.043], [10.18, 4.912, 23.798], [1.432, 5.237, 21.984], [1.453, 0.579, 18.325], [1.43, 7.762, 21.796], [9.949, -0.025, 17.94], [1.43, 9.019, 23.378], [6.681, 6.354, 22.276], [6.679, 2.47, 23.737], [3.484, -0.039, 18.42], [8.408, 1.5, 18.134], [0.554, 3.382, 18.425], [4.931, 5.237, 21.979], [3.18, 7.724, 23.75], [10.547, 8.596, 18.802], [8.195, 9.542, 18.878], [8.703, 0.641, 14.547], [2.955, 8.746, 19.292], [4.962, 2.369, 15.599], [9.037, 4.627, 14.977], [1.84, 0.968, 15.509], [7.065, 7.994, 15.856], [2.252, 3.364, 11.731], [0.77, 2.253, 13.621], [0.649, 4.679, 16.337], [10.329, 7.061, 16.48], [6.477, 8.192, 11.71], [1.005, 4.793, 14.016], [0.193, 7.26, 14.033], [3.573, 7.579, 16.242]]}, "run_times": ["melt and quench of 2 cells with the learned potential PET-MAD, 64 runs (160 atoms): 2,636 to 7,212 s each on 4 vCPUs (AMD EPYC, Intel Xeon).", "r²SCAN relaxation, 127 runs (160 atoms): 93 to 1,221 s each on 16 vCPUs (AMD EPYC, Intel Xeon).", "HSE06 single point, 4 runs (160 atoms): 686 to 1,504 s each on 16 vCPUs (AMD EPYC, Intel Xeon)."]}